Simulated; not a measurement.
{"material": "A free film of rock salt (Fm-3m) GaN with (110) faces, 16 layers of cations thick, at its crystal's own lattice, bare", "series": ["A free film of rock salt (Fm-3m) GaN with (110) faces, at its crystal's own lattice, bare. What changes is the thickness.", "A free film of a compound in the phase rock salt (Fm-3m) with (110) faces, 16 layers of cations thick, at its crystal's own lattice, bare. What changes is the compound."], "method": "Plane-wave PAW DFT in VASP 6.6.1, with static nuclei and a 600 eV cutoff, on a neutral periodic film of Ga16N16 with 14 Å of vacuum and a dipole correction. It was cut from the crystal's r²SCAN+rVV10 structure (indexed on a cell of 4.218, 4.218 and 4.218 Å at 90.0°, 90.0° and 90.0°), with a face of 2.982 × 4.218 Å at 90.0°. Energies are on a 5×3 k-mesh that is shifted off Γ. Levels are on a 6×4 one with Γ, which can miss a band's edge, and so are HSE06's energies, as differences from r²SCAN+rVV10's. One-shot HSE06 is HSE06's energy and levels on r²SCAN+rVV10's orbitals, without self-consistency. There is no vibrational energy, substrate or electrode. The learned potential PET-MAD, with an electrostatic term of ours, relaxed 175 arrangements of a face on 1 cut between the layers of cations, with the inside held, and then 18 whole films. It also relaxed 6 starts made from the forms that like films take at another thickness or strain, in a smaller cell or in a like compound. With steps from PET-MAD, r²SCAN+rVV10 relaxed 2 structures, and this is the lowest that keeps the phase. The others ended +1.08 eV from it. No larger cell was searched, and no other phase unless this film or a like one fell into it. Every atom was free, with no symmetry. The other functionals' values are single points on that structure and on its crystal's. By our own marks, a film keeps its phase if at most a twentieth of its middle layers' bonds break, as few are new, and as vectors they lie within 0.35 Å of the crystal's on average. A bond that moves by over 1.2 Å counts as broken.", "known_errors": ["r²SCAN+rVV10's bare surface energies, as means over Wulff shapes, against 17 measured on oxides, nearly all by calorimetry on powders: 28% off on average (our mark is 25%), and 7 are too large in size; the changes between them are 79% off (mark 50%), and 37 of 49 go the right way. This missed our marks. The measurements disagree too: monoclinic ZrO2 has 3.45 J/m² by its heat of solution (Radha et al., 2009), and 1.93 by that of adsorbing water (Drazin and Castro, 2015).", "r²SCAN+rVV10's shifts of the outer atoms, against 18 from diffraction on TiO2, Al2O3, MgO and ZnO: 64% off on average (our mark is 40%), and 12 are too large in size; 16 of 18 have the right sign. This missed our marks.", "The crystals' ionisation energies in HSE06, one-shot or self-consistent, against 9 from photoemission on oxides and GaN: 7% off on average (our mark is 10%), and 3 are too large in size; the changes between them are 71% off (mark 50%), and 24 of 27 go the right way. This missed our marks.", "A search with twice the effort, from another seed, found a lower form, by over 0.02 J/m², in 0 of 40 bare films that keep their phase. The largest gain was 0.00 J/m², or 0% of their mean surface energy.", "The records give the forms so found, but a film with no such start may have missed as much.", "In PBEsol, Quantum ESPRESSO's energies for each area differ from VASP's by 1.1% on average, in 82 of our bare films.", "On average over the 22 of our bare GaN films that had both, one-shot HSE06 differs from self-consistent HSE06 by 0.2% in the energy for each area, +0.15 eV (+2.4%) in the ionisation energy and -0.00 eV (-0.1%) in the gap."], "doubts": ["Some of these results are doubtful; see the notes after them."], "thickness_at_the_crystal's_density_nm": 2.39, "levels_eV": {"the_top's_vacuum_over_the_bottom's": {"r²SCAN+rVV10": 0.0, "r²SCAN": 0.0, "PBEsol": 0.0, "LDA": 0.0}, "about_the_edges": "Against the vacuum beside each face. The film's own edges are its last filled and first empty levels, wherever in the film they lie. The crystal's edges are those of the bulk, placed by the mean potential at the middle layers' cations, so they leave out surface states and confinement.", "the_film's_own_edges": {"r²SCAN+rVV10": {"top": {"ionisation_energy": 5.54, "electron_affinity": 4.12}, "bottom": {"ionisation_energy": 5.54, "electron_affinity": 4.12}, "gap": 1.42}, "one-shot HSE06": {"top": {"ionisation_energy": 6.05, "electron_affinity": 3.89}, "bottom": {"ionisation_energy": 6.05, "electron_affinity": 3.89}, "gap": 2.16}}, "the_crystal's_edges": {"r²SCAN+rVV10": {"top": {"ionisation_energy": 5.67, "electron_affinity": 4.56}, "bottom": {"ionisation_energy": 5.67, "electron_affinity": 4.56}, "gap": 1.12}, "one-shot HSE06": {"top": {"ionisation_energy": 6.14, "electron_affinity": 4.33}, "bottom": {"ionisation_energy": 6.14, "electron_affinity": 4.33}, "gap": 1.81}}}, "r²SCAN+rVV10_structure": {"about": "Coordinations are Hoppe's effective ones, with their weighted bond lengths. An anion's charge is Bader's, with its hydrogens'. A face's anions are those down to 1.2 Å under its outer layer of cations.", "space_group_within_0.05_A": "Pc", "its_cut_leaves_two_like_faces": true, "the_crystal": {"coordination": 6.0, "bond_A": 2.109, "bader_charge_e": 1.74, "anions": ["1 N on 6 cations at 2.11 Å, -1.74 e"]}, "layers_of_cations_from_the_top": {"coordination": [2.9, 4.0, 4.0, 4.2, 5.6, 6.0, 6.0, 6.0, 6.0, 6.0, 6.0, 5.6, 4.2, 4.0, 4.0, 2.9], "bond_A": [1.844, 1.907, 1.925, 1.999, 2.068, 2.108, 2.105, 2.108, 2.108, 2.105, 2.108, 2.068, 1.999, 1.925, 1.907, 1.844], "bader_charge_e": [1.51, 1.59, 1.6, 1.65, 1.73, 1.74, 1.73, 1.74, 1.74, 1.73, 1.74, 1.73, 1.65, 1.6, 1.59, 1.51]}, "spacings_between_them_A": [1.49, 1.696, 1.772, 1.375, 1.55, 1.457, 1.509, 1.474, 1.509, 1.457, 1.551, 1.375, 1.772, 1.696, 1.49], "their_changes_from_the_crystal's_percent": [-0.1, 13.7, 18.8, -7.8, 4.0, -2.3, 1.2, -1.2, 1.2, -2.3, 4.0, -7.8, 18.8, 13.7, -0.1], "each_face's_anions_and_any_foreign_ones_inside": {"top": ["1 N on 3 cations at 1.86 Å, -1.49 e"], "bottom": ["1 N on 3 cations at 1.86 Å, -1.49 e"]}, "cell_A": [[2.982, 0.0, 0.0], [0.0, 4.218, 0.0], [0.0, 0.0, 37.7]], "fractional_positions": {"N": "0.1767 0.4177 0.8137; 0.6779 0.9004 0.7673; 0.1726 0.4093 0.7229; 0.5201 0.9794 0.6757; 0.9430 0.4900 0.6386; 0.4409 0.9951 0.5985; 0.9517 0.4962 0.5594; 0.4579 0.9965 0.5197; 0.9580 0.4965 0.4803; 0.4522 0.9961 0.4406; 0.9416 0.4949 0.4015; 0.4440 0.9897 0.3614; 0.0212 0.4791 0.3243; 0.6740 0.9089 0.2771; 0.1794 0.4000 0.2327; 0.6782 0.9173 0.1863", "Ga": "0.6767 0.1767 0.8073; 0.1778 0.6284 0.7678; 0.6770 0.1188 0.7228; 0.4030 0.5294 0.6758; 0.9805 0.0080 0.6394; 0.4561 0.4993 0.5982; 0.9534 0.9975 0.5596; 0.4540 0.4972 0.5196; 0.9541 0.9971 0.4805; 0.4539 0.4974 0.4404; 0.9568 0.9991 0.4018; 0.4816 0.5077 0.3607; 0.9041 0.0290 0.3242; 0.1784 0.6184 0.2772; 0.6793 0.1281 0.2322; 0.1783 0.6763 0.1927"}}, "notes_on_the_results": {"doubts": ["Its outer layers have turned into another phase, which may grow further in. So its energy and stress include that change, depend on how far it has gone, and aren't its faces' own."]}, "run_times": ["a crystal's r²SCAN+rVV10 relaxation in VASP, with steps from PET-MAD, 2 runs (2 to 4 atoms): 236 to 391 s each on 8 vCPUs (AMD EPYC).", "a search of the faces with the learned potential PET-MAD, 2 runs (32 atoms): 91 to 99 s each on 16 vCPUs (AMD EPYC).", "a film's r²SCAN+rVV10 relaxation in VASP, with steps from PET-MAD, 2 runs (32 atoms): 1,020 to 1,241 s each on 16 vCPUs (AMD EPYC, Intel Xeon).", "relaxations with the learned potential PET-MAD (32 atoms): 24 s on 8 vCPUs (Intel Xeon).", "a film's single points in VASP, in r²SCAN+rVV10, r²SCAN, PBEsol and the LDA, with Bader's charges by critic2 (32 atoms): 869 s on 16 vCPUs (Intel Xeon).", "a film's one-shot HSE06 single point in VASP, after one in r²SCAN+rVV10 (32 atoms): 1,884 s on 16 vCPUs (AMD EPYC).", "a crystal's single points in VASP, in r²SCAN+rVV10, r²SCAN, PBEsol and the LDA, with Bader's charges by critic2, 3 runs (2 to 4 atoms): 116 to 286 s each on 8 vCPUs (AMD EPYC).", "a crystal's one-shot HSE06 single point in VASP, after one in r²SCAN+rVV10, 3 runs (2 to 4 atoms): 186 to 320 s each on 8 vCPUs (AMD EPYC, Intel Xeon)."]}